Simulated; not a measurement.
{"formula": "LiTaO2", "space_group": "P6_3/mmc", "property": "phonon spectrum", "method": {"name": "harmonic phonons by finite displacements in r²SCAN", "program": "The DFT code for the forces and phonopy 4.13 for the interpolation, with our own scripts for the force constants and sums", "known_error": "In our tests of r²SCAN on insulators without moments, the highest optical frequency at Γ, without any longitudinal shift, was typically 1.3% from the measured one (91 crystals) and the entropy at 298 K 1.2% (62), with nine in ten within about 6 and 4%, but one soft polar mode was 30% too low."}, "notes": ["The force constants are from frozen waves at 8 distinct wavevectors, on a superlattice that is at least 11 Å across.", "The LO–TO splitting is from Born charges and ε∞ found by perturbation theory with r²SCAN.", "The optical frequencies at Γ are without the shift of the longitudinal modes.", "The sums over the modes are given whether or not the crystal survives to each temperature, and leave out anharmonicity and thermal expansion.", "An instability between the calculated wavevectors could be missed, as could a weak one to a uniform strain.", "The Debye temperature is that of a Debye spectrum with the same mean frequency, and can lie far from the usual one, which rests on the sound waves.", "The dispersion's lines are in the reciprocal axes of the conventional cell, and run from Γ up to the wave that doubles the primitive cell. A point with * is interpolated, which is least sure for the lowest branches, and can make a real mode imaginary. At ζ = 0 the longitudinal modes have their shift for that direction.", "The values leave out spin–orbit coupling.", "The remaining notes are on the crystal's structure and ground state.", "The gap in r²SCAN is typically 20 to 30% too narrow, by our tests.", "With spin–orbit coupling a gap in r²SCAN is usually too narrow, so it needn't be nearer the real one than the gap without."], "values": {"has_imaginary_modes": false, "highest_frequency_cm-1": 720, "optical_frequencies_at_gamma_cm-1": [55, 55, 110, 221, 221, 225, 225, 415, 417, 417, 421, 421, 422, 422, 426, 426, 501, 595, 647, 692, 694], "highest_longitudinal_frequency_at_gamma_cm-1": 720, "frequencies_at_zone_boundary_cm-1": {"A": [38, 38, 38, 38, 77, 77, 223, 223, 223, 223, 418, 418, 418, 418, 424, 424, 424, 424, 517, 517, 664, 664, 713, 713], "M": [186, 193, 193, 199, 265, 267, 267, 278, 366, 368, 391, 407, 432, 441, 442, 451, 457, 492, 506, 512, 532, 543, 550, 571], "L": [192, 192, 193, 193, 267, 267, 271, 271, 367, 367, 398, 398, 435, 435, 448, 448, 476, 476, 505, 505, 539, 539, 562, 562]}, "dispersion_cm-1": {"(ζ, 0, 0)": {"ζ = 0": [0, 0, 0, 55, 55, 110, 221, 221, 225, 242, 415, 417, 421, 421, 422, 422, 426, 426, 501, 522, 595, 647, 692, 694], "ζ = 1/8*": [48, 72, 89, 108, 116, 123, 228, 232, 261, 269, 403, 408, 421, 424, 426, 430, 439, 440, 505, 510, 579, 591, 637, 668], "ζ = 1/4": [111, 130, 133, 140, 200, 205, 245, 247, 326, 328, 392, 393, 428, 432, 435, 439, 453, 461, 491, 500, 526, 543, 619, 629], "ζ = 3/8*": [164, 175, 176, 179, 249, 258, 260, 262, 373, 374, 379, 388, 432, 439, 441, 447, 460, 483, 493, 510, 519, 528, 580, 596], "ζ = 1/2": [186, 193, 193, 199, 265, 267, 267, 278, 366, 368, 391, 407, 432, 441, 442, 451, 457, 492, 506, 512, 532, 543, 550, 571]}, "(ζ, ζ, 0)": {"ζ = 0": [0, 0, 0, 55, 55, 110, 221, 221, 225, 242, 415, 417, 421, 421, 422, 422, 426, 426, 501, 522, 595, 647, 692, 694], "ζ = 1/6*": [132, 140, 155, 158, 215, 222, 261, 265, 337, 339, 388, 388, 434, 437, 443, 443, 460, 467, 484, 493, 521, 531, 610, 614], "ζ = 1/4": [182, 185, 213, 214, 254, 261, 308, 309, 367, 368, 370, 373, 447, 451, 459, 462, 474, 482, 483, 492, 499, 520, 552, 571], "ζ = 1/3*": [197, 197, 246, 253, 254, 254, 353, 353, 354, 354, 354, 359, 461, 469, 469, 470, 477, 477, 480, 488, 505, 505, 533, 533], "ζ = 1/2": [186, 193, 193, 199, 265, 267, 267, 278, 366, 368, 391, 407, 432, 441, 442, 451, 457, 492, 506, 512, 532, 543, 550, 571]}, "(0, 0, ζ)": {"ζ = 0": [0, 0, 0, 55, 55, 110, 221, 221, 225, 225, 417, 417, 421, 421, 422, 422, 426, 426, 501, 534, 647, 692, 694, 720], "ζ = 1/8*": [10, 10, 21, 53, 53, 108, 221, 221, 225, 225, 417, 417, 420, 420, 422, 422, 426, 426, 502, 533, 648, 686, 699, 720], "ζ = 1/4*": [20, 20, 41, 50, 50, 101, 221, 221, 225, 225, 417, 417, 420, 420, 423, 423, 425, 425, 506, 529, 652, 679, 705, 718], "ζ = 3/8*": [30, 30, 45, 45, 60, 91, 222, 222, 224, 224, 418, 418, 419, 419, 424, 424, 425, 425, 511, 523, 658, 672, 709, 716], "ζ = 1/2": [38, 38, 38, 38, 77, 77, 223, 223, 223, 223, 418, 418, 418, 418, 424, 424, 424, 424, 517, 517, 664, 664, 713, 713]}}, "density_of_states": {"bin_width_cm-1": 40, "percent_of_modes": [0, 1, 3, 4, 9, 5, 10, 3, 3, 12, 9, 16, 12, 7, 4, 3, 1, 0]}, "mean_frequency_cm-1": 377, "mean_frequency_by_element_cm-1": {"Li": 340, "Ta": 211, "O": 479}, "debye_temperature_of_the_mean_frequency_K": 723, "widest_gap_cm-1": 0, "zero_point_energy_meV_per_atom": 70.1, "vibrational_free_energy_meV_per_atom": {"50 K": 70, "100 K": 69, "200 K": 63, "298 K": 50, "600 K": -24, "1000 K": -179}, "vibrational_entropy_J_per_K_mol_atoms": {"50 K": 0.5, "100 K": 2.6, "200 K": 9.2, "298 K": 15.9, "600 K": 30.8, "1000 K": 42.9}, "isochoric_heat_capacity_J_per_K_mol_atoms": {"50 K": 1.3, "100 K": 5.5, "200 K": 14.1, "298 K": 18.8, "600 K": 23.1, "1000 K": 24.3}, "isochoric_specific_heat_at_298_K_J_per_g_K": 0.341, "mean_on_site_force_constant_N_per_m": {"Li": 50, "Ta": 578, "O": 223}, "rms_displacement_along_one_axis_at_298_K_Å": {"Li": 0.112, "Ta": 0.043, "O": 0.062}, "rms_displacement_along_one_axis_at_0_K_Å": {"Li": 0.087, "Ta": 0.023, "O": 0.049}, "rms_displacement_by_axis_at_298_K_Å": {"Li": {"c": 0.1, "perpendicular to c": 0.117}, "Ta": {"c": 0.049, "perpendicular to c": 0.041}, "O": {"c": 0.062, "perpendicular to c": 0.062}}}, "structure": {"cell": {"a": 2.891, "c": 10.48}, "sites": [["Li", "2a", 0, 0, 0], ["Ta", "2c", "1/3", "2/3", 0.25], ["O", "4f", "1/3", "2/3", 0.6227]], "relaxed_in": "r²SCAN", "starting_structure": "a calculated one from the Alexandria database"}, "ground_state": {"method": "r²SCAN", "program": "dft", "energy_above_hull_meV_per_atom": 0, "magnetic_order": "none"}, "notes_on_the_results": {"notes": ["The zone's boundary is listed only where a wave doubles the cell. The softest mode there has 85% of its kinetic energy on Ta and 14% on O, and moves the atoms mostly perpendicular to c.", "The spectrum has no gap wider than 6 cm⁻¹."]}, "run_times": {"this_property": ["r²SCAN single point (8 atoms, 576 k-points): 8 s on 4 vCPUs (AMD EPYC).", "r²SCAN single point, 32 runs: from 6 s (8 atoms, 576 k-points) to 33 s (32 atoms, 144 k-points) on 16 vCPUs (AMD EPYC), summing to 9.5 min.", "r²SCAN DFPT permittivity and Born charges with their ground state (8 atoms, 243 k-points, further k-points of its own for the field's response): 13 s on 4 vCPUs (AMD EPYC).", "phonopy, phonon spectrum and thermal properties from given force constants (8 atoms): 2 s on 4 vCPUs (AMD EPYC).", "phonopy, phonon density of states from given force constants (8 atoms): 1 s on 4 vCPUs (AMD EPYC).", "phonopy, phonon dispersion from given force constants (8 atoms): 2 s on 4 vCPUs (AMD EPYC).", "Together these used 2.6 vCPU-hours."]}}